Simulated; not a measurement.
{"formula": "MgHg3Te4", "space_group": "I-42m", "property": "dielectric response", "method": {"name": "r²SCAN perturbation theory for the field, and r²SCAN+rVV10 finite displacements for the vibrations, at 0 K", "program": "dft", "known_error": "In our tests against measurements, in r²SCAN, electronic permittivities of main-group and closed-shell compounds were typically 4% too high (65 crystals), and static ones under 20 were 4% off (85, mostly measured at room temperature)."}, "notes": ["In our tests on crystals that have gaps under 1.5 eV and no Pb or Bi, the electronic permittivity was up to 40% off.", "The indices and the reflectance, at normal incidence, hold well below the gap and above the vibrations, and the polarisability is by Clausius and Mossotti's relation. A single permittivity is a mean over directions, and the single index and the reflectance follow from the mean electronic permittivity. The principal indices are listed lowest first, and the birefringence is their spread.", "Tensors have x along a and y in the plane of a and b, and a Born tensor is that of the atom at its site's listed position, with a row for each direction of the field. An element's sites are numbered in the structure's order.", "The listed frequencies are harmonic, at Γ and transverse, with each degenerate set given once. Stability away from Γ wasn't calculated.", "The static permittivity is for a cell that keeps its shape, so it leaves out any part from a piezoelectric strain.", "The remaining notes are on the crystal's structure and ground state.", "The ground state's two gaps alone don't show whether spin–orbit coupling has inverted the bands.", "With spin–orbit coupling a gap in r²SCAN+rVV10 is usually too narrow, unless the bands are inverted, so it needn't be nearer the real one than the gap without."], "caution": "Some of these results are doubtful; see the notes after them.", "values": {"static_permittivity": 17.5, "electronic_permittivity": 10.5, "ionic_permittivity": 7.06, "refractive_index": 3.23, "principal_refractive_indices": [3.224, 3.24, 3.24], "birefringence": 0.016, "reflectance_below_the_gap": 0.278, "electronic_polarisability_Å3_per_formula_unit": 49.8, "static_permittivity_tensor": [[17.7, 0, 0], [0, 17.7, 0], [0, 0, 17.2]], "electronic_permittivity_tensor": [[10.5, 0, 0], [0, 10.5, 0], [0, 0, 10.4]], "born_charges_e": [{"site": "Mg", "mean": 1.89, "tensor": [[1.9, 0, 0], [0, 1.9, 0], [0, 0, 1.88]]}, {"site": "Hg1", "mean": 2.8, "tensor": [[2.69, 0, 0], [0, 2.69, 0], [0, 0, 3.02]]}, {"site": "Hg2", "mean": 2.86, "tensor": [[2.92, -0.32, 0], [0.32, 2.92, 0], [0, 0, 2.75]]}, {"site": "Te", "mean": -2.6, "tensor": [[-2.6, 0.15, -0.03], [0.15, -2.6, -0.03], [-0.02, -0.02, -2.6]]}], "infrared_active_frequencies_cm-1": [16, 36, 37, 96, 101, 121, 126, 133, 246, 251], "permittivity_that_each_adds": [0.5, 0.78, 1.2, 1.4, 0.88, 1.27, 0.42, 0.0, 0.4, 0.19], "other_optical_frequencies_cm-1": [21, 120, 121, 128, 142], "highest_polar_longitudinal_frequency_cm-1": 259}, "structure": {"cell": {"a": 6.502, "c": 13.008}, "sites": [["Mg", "2a", 0, 0, 0], ["Hg", "2b", 0, 0, 0.5], ["Hg", "4d", 0, 0.5, 0.25], ["Te", "8i", 0.2471, 0.2471, 0.1236]], "relaxed_in": "r²SCAN+rVV10", "starting_structure": "a calculated one from the Alexandria database"}, "ground_state": {"method": "r²SCAN+rVV10", "program": "dft", "energy_above_hull_meV_per_atom": 13, "magnetic_order": "none"}, "notes_on_the_results": {"notes": ["The least direct gap is only 0.41 eV in r²SCAN+rVV10, whose gaps are usually too narrow, so the electronic permittivity and the figures that grow with it may be too large. In our tests r²SCAN's ε∞ was 7% above measurement in GaAs, but 29% in Cu₂O, whose band edge has d states.", "Of the 7.06 that the ions add to the mean permittivity, 1.40 comes from the vibration at 96 cm⁻¹ (kinetic energy 65% Hg and 32% Te), 1.27 from that at 121 cm⁻¹ (72% Te and 27% Hg) and 1.20 from that at 37 cm⁻¹ (61% Hg and 34% Te). The lowest vibration that adds 0.1 or more is at 16 cm⁻¹ (74% Hg and 25% Te), and adds 0.50. The polar vibrations' mean frequency, weighted by what each adds and taken over inverse squares, is 44 cm⁻¹.", "The lowest optical vibration's kinetic energy is 74% Hg and 25% Te, and the highest one's 87% Mg and 13% Te.", "The lowest frequency is too near zero to tell whether the crystal would distort, since for such a vibration a real one under 20 cm⁻¹ can't be told from an imaginary one.", "Spin–orbit coupling more than halves the gap in r²SCAN+rVV10, so these values, which leave it out, may be far off.", "The remaining notes are on the crystal's structure and ground state.", "In r²SCAN+rVV10, a gap as narrow as this crystal's is often half the real one, or less."]}, "run_times": {"this_property": ["r²SCAN+rVV10 finite-difference Γ-point phonons with their ground state (8 atoms, 147 k-points): 73 s on 16 vCPUs (AMD EPYC).", "r²SCAN DFPT permittivity and Born charges with their ground state (8 atoms, 147 k-points, further k-points of its own for the field's response): 70 s on 16 vCPUs (AMD EPYC).", "Together these used 38 vCPU-minutes."]}}